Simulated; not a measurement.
{"formula": "C6H7K2NO9S", "space_group": "P-1", "property": "relaxed structure and formation energy", "method": {"name": "r²SCAN+rVV10", "program": "dft", "known_error": "On molecular and organic crystals with hydrogen in our tests, none with a Hubbard U, it put 14 formation energies 0.1 eV per atom below their measured enthalpies, and made volumes 5% too small, on average. Its competing phases and elements may have used one too. Put on one zero, their energies agreed within 0.13 meV per atom in nine of ten, but about one magnetic run in fifty ended in another state."}, "notes": ["The hull is built from a list of measured and predicted phases of these elements, in the same method. Most of those were relaxed by a learned potential and then loosely by DFT, which in a few left the potential's cell as it was.", "The formation energy leaves out zero-point energy, which matters with so much hydrogen.", "An organic compound can lie far above the hull and still keep, since its bonds change only over high barriers.", "The groups are judged by their atoms' distances, and leave out bonds to metals.", "A label such as K1 counts that element's sites, in the structure's order.", "The formation energy is relative to bcc K, graphite, O₂ molecules, N₂ molecules, H₂ molecules and orthorhombic S₈.", "Our list of phases has no other structure of this formula, so none was compared.", "The gap in r²SCAN+rVV10 is typically 20 to 30% too narrow, by our tests."], "values": {"formation_energy_eV_per_atom": -0.86, "energy_above_hull_meV_per_atom": 279, "cohesive_energy_eV_per_atom": 4.63, "band_gap_eV": 2.08, "gap_is_direct": true, "least_direct_gap_eV": 2.08, "density_g_per_cm3": 1.95, "volume_Å3_per_atom": 11.4, "magnetic_order": "none", "covalent_groups_of_non_metals_per_formula_unit": {"C6H3NO7S": 1, "H2O": 2}, "dimensions_of_bonding": 3, "is_polar": false, "nearest_neighbours_Å": {"O–H": 0.97, "C–H": 1.08, "O–N": 1.25, "C–O": 1.27, "C–N": 1.4, "O–S": 1.45, "K–O": 2.66}, "neighbours": {"K1": "9 O at 2.71 to 3.34 Å [1 more O at 3.65 Å]", "K2": "8 O at 2.66 to 2.97 Å", "C1, C2 and C5": "1 H at 1.08 Å and 2 C at 1.37 to 1.43 Å (C–C–C 119 to 122°)", "C3": "1 N at 1.40 Å and 2 C at 1.40 and 1.41 Å", "C4 and C6": "1 O at 1.27 to 1.39 Å and 2 C at 1.37 to 1.44 Å", "O1 and O6": "1 S at 1.45 Å and 3 K at 2.67 to 3.00 Å", "O2": "1 S at 1.45 Å and 2 K at 2.71 and 2.97 Å", "O3": "1 N at 1.25 Å and 2 K at 2.75 and 2.84 Å", "O4": "1 N at 1.25 Å", "O5": "1 C at 1.27 Å and 1 K at 2.76 Å", "O7": "1 C at 1.39 Å, 1 S at 1.63 Å (C–O–S 119°) and 1 K at 2.80 Å", "O8": "2 H at 0.97 and 0.98 Å (104° apart) and 3 K (1 at 2.77, 1 at 2.93 and 1 at 3.34 Å, the nearest two 86° apart)", "O9": "2 H at 0.98 Å (102° apart) and 2 K at 2.66 and 2.87 Å (K–O–K 95°)", "N": "2 O at 1.25 Å (121° apart) and 1 C at 1.40 Å", "H1, H2 and H3": "1 C at 1.08 Å", "H4 and H5": "1 O at 0.98 Å, facing 1 O at 1.78 to 1.80 Å (O–H···O 165 to 171°)", "H6": "1 O at 0.97 Å, facing 1 O at 2.17 Å (O–H···O 144°)", "H7": "1 O at 0.98 Å, facing 1 O at 1.75 Å (O–H···O 167°)", "S": "4 O (3 at 1.45 and 1 at 1.63 Å)"}, "shortest_distances_of_other_pairs_Å": {"K–S": 3.37, "K–C": 3.48, "K–N": 3.65, "K–K": 3.9}, "lowest_mixture_of_other_formulas": [{"formula": "NH4HCO3", "space_group": "Pccn", "share_of_atoms": 0.385, "formation_energy_eV_per_atom": -0.965, "structure_is_from": "the Materials Project"}, {"formula": "K2SO4", "space_group": "Pnma", "share_of_atoms": 0.269, "formation_energy_eV_per_atom": -2.098, "structure_is_from": "the Materials Project"}, {"formula": "C", "share_of_atoms": 0.173}, {"formula": "H2O", "space_group": "R-3", "share_of_atoms": 0.115, "formation_energy_eV_per_atom": -1.067, "structure_is_from": "the Materials Project"}, {"formula": "CO2", "space_group": "Pa-3", "share_of_atoms": 0.058, "formation_energy_eV_per_atom": -1.384, "structure_is_from": "the Materials Project"}], "energy_above_that_mixture_meV_per_atom": 279}, "measured": ["Measured at 133 K: a = 7.000 Å, b = 7.413 Å, c = 12.348 Å, α = 105.63°, β = 90.46° and γ = 95.90° (Acta Crystallographica C, 2000; COD 2010638). The relaxed volume is 3.4% smaller. In the measured cell, the relaxed fractional coordinates put every atom but H within 0.27 Å of its measured place, and every H within 0.41 Å. A measured place of H is often rough, above all where it was found with X-rays, which hardly see H and put it too near the atom that it is bonded to.", "Measured: volume 11.80 Å³/atom (133 K, diffraction)."], "structure": {"cell": {"a": 6.906, "b": 7.328, "c": 12.307, "alpha": 105.8, "beta": 92.28, "gamma": 97.17}, "sites": [["K", "2i", 0.0765, 0.3024, 0.3629], ["K", "2i", 0.3074, 0.8145, 0.3608], ["C", "2i", 0.2332, 0.6599, 0.0278], ["C", "2i", 0.249, 0.7437, 0.9411], ["C", "2i", 0.2455, 0.4634, 0.0071], ["C", "2i", 0.2772, 0.6368, 0.8285], ["C", "2i", 0.2796, 0.3525, 0.8989], ["C", "2i", 0.2978, 0.4392, 0.8139], ["O", "2i", 0.0494, 0.3416, 0.5945], ["O", "2i", 0.0832, 0.0644, 0.6606], ["O", "2i", 0.2084, 0.4747, 0.1933], ["O", "2i", 0.2158, 0.198, 0.0719], ["O", "2i", 0.2842, 0.7119, 0.7464], ["O", "2i", 0.299, 0.1427, 0.5211], ["O", "2i", 0.3514, 0.3374, 0.7093], ["O", "2i", 0.3423, 0.6138, 0.5198], ["O", "2i", 0.3614, 0.0801, 0.2507], ["N", "2i", 0.2232, 0.3756, 0.0946], ["H", "2i", 0.2081, 0.7433, 0.1118], ["H", "2i", 0.2357, 0.894, 0.9556], ["H", "2i", 0.2948, 0.2026, 0.8834], ["H", "2i", 0.3227, 0.6257, 0.5999], ["H", "2i", 0.302, 0.1082, 0.1849], ["H", "2i", 0.4817, 0.6507, 0.519], ["H", "2i", 0.5022, 0.861, 0.7465], ["S", "2i", 0.1794, 0.2105, 0.6144]], "relaxed_in": "r²SCAN+rVV10", "before_relaxation": {"source": "a measured one from the Crystallography Open Database", "space_group": "P-1", "cell": {"a": 7, "b": 7.413, "c": 12.348, "alpha": 105.63, "beta": 90.46, "gamma": 95.9}, "sites": [["K", "2i", 0.0777, 0.2937, 0.3624], ["K", "2i", 0.3244, 0.81, 0.3635], ["C", "2i", 0.2259, 0.6542, 0.0304], ["C", "2i", 0.2323, 0.737, 0.9434], ["C", "2i", 0.2465, 0.4623, 0.0099], ["C", "2i", 0.2598, 0.632, 0.8299], ["C", "2i", 0.2764, 0.3516, 0.9003], ["C", "2i", 0.2837, 0.4366, 0.815], ["O", "2i", 0.0405, 0.3358, 0.5942], ["O", "2i", 0.0625, 0.0807, 0.6777], ["O", "2i", 0.2255, 0.4736, 0.1979], ["O", "2i", 0.2336, 0.2007, 0.0771], ["O", "2i", 0.2637, 0.7079, 0.7477], ["O", "2i", 0.2778, 0.12, 0.5281], ["O", "2i", 0.3322, 0.3331, 0.7073], ["O", "2i", 0.3522, 0.6175, 0.5247], ["O", "2i", 0.3962, 0.07, 0.2511], ["N", "2i", 0.2352, 0.3748, 0.0989], ["H", "2i", 0.2074, 0.7274, 0.1047], ["H", "2i", 0.2181, 0.8675, 0.9588], ["H", "2i", 0.2911, 0.2214, 0.8862], ["H", "2i", 0.34, 0.645, 0.5937], ["H", "2i", 0.344, 0.084, 0.196], ["H", "2i", 0.469, 0.641, 0.524], ["H", "2i", 0.497, 0.878, 0.75], ["S", "2i", 0.1629, 0.2068, 0.6212]]}}, "notes_on_the_results": {"notes": ["DFT reaches this structure both by itself and after a learned potential has taken the relaxation's first steps. No distortion of lower symmetry was looked for, except any that an order of spins or orbitals brings, so the crystal may be unstable against one.", "The relaxed crystal is itself among the listed phases, and the Materials Project or the COD lists a sample in its space group.", "No moments survive from a start with parallel spins.", "The band gap is direct, at the zone-boundary point k = (0.5, −0.5, 0.5). Here k is in the reciprocal axes of the conventional cell."]}, "run_times": {"relaxation_and_ground_state": ["The learned potential PET-MAD, first guess at the structure, which DFT may not use (52 atoms): 31 s on 4 vCPUs (AMD EPYC).", "r²SCAN+rVV10 single point, 3 runs (52 atoms): from 15 s to 25 s (both of those: 18 k-points, spin-polarised) on 16 vCPUs (AMD EPYC), summing to 61 s.", "r²SCAN+rVV10 relaxation, 2 runs (52 atoms): 37 s (12 k-points, 17 steps) and 46 s (18 k-points, 14 steps) on 16 vCPUs (AMD EPYC).", "r²SCAN+rVV10 single point with band energies, 2 runs (52 atoms, 18 k-points): 13 s (bands at 7 k-points) and 29 s (bands at 89 k-points) on 16 vCPUs (AMD EPYC).", "Together these used 52 vCPU-minutes."]}}